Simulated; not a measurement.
{"formula": "GdNiC2", "space_group": "Amm2", "property": "electric field gradients and quadrupole couplings", "method": {"name": "r²SCAN", "program": "our DFT code", "known_error": "In our tests on 74 crystals, none a known magnet or with a U, 83 quadrupole couplings lay typically 10% from the measured ones, but small ones can be far off, and in four salts with nearly degenerate d orbitals Fe's Mössbauer splittings were mostly 1.6 to 3 times too large."}, "notes": ["The gradients are for atoms at rest. Vzz is the tensor's principal value of largest size. A coupling is the size of eQVzz/h, for the isotope's tabulated quadrupole moment Q (Stone, IAEA, INDC(NDS)-0833, 2021).", "Spin–orbit coupling is left out, which can move the gradients at and beside Gd. In our tests it moved some heavy elements' by next to nothing, and Bi's in Bi₂Se₃ by over half.", "The gradient at Ni is less sure than the known error says. In our repeats of gradients over 0.3 × 10²¹ V/m² that passed our other checks, our DFT code's and VASP's sizes differed by over a quarter at 17 of 48 sites of Ni and 12 of 44 of Ir, against 4% of all others.", "The gradient at Gd is less sure than the known error says: in our tests on three metals, Gd's was 0.4 to 1.6 times the measured one.", "The gradients are those of the magnetic state, whose order, uneven filling of the orbitals or slight distortion can give a site a gradient or an asymmetry that the structure's symmetry forbids. Where it makes a site's atoms differ, the largest is given. An NQR line leaves out the hyperfine field of that order, which would split it.", "The remaining notes are on the crystal's structure and ground state.", "r²SCAN can choose the wrong magnetic order in a metal."], "caution": "Some of these results are doubtful; see the notes after them.", "values": {"sites": {"Gd": {"Vzz_1e21_V_per_m2": 4.14, "asymmetry": 0.68, "Vzz_axis": "along b", "isotope": "155Gd", "quadrupole_coupling_size_MHz": 127, "highest_NQR_line_MHz": 68.4}, "Ni": {"Vzz_1e21_V_per_m2": 1.23, "asymmetry": 0.59, "isotope": "61Ni", "quadrupole_coupling_size_MHz": 4.8, "highest_NQR_line_MHz": 2.54}, "C": {"Vzz_1e21_V_per_m2": -2.98, "asymmetry": 0.28}}}, "structure": {"cell": {"a": 3.686, "b": 4.493, "c": 6.009}, "sites": [["Gd", "2a", 0, 0, 0], ["Ni", "2b", 0.5, 0, 0.3898], ["C", "4e", 0.5, 0.1519, 0.6993]], "relaxed_in": "r²SCAN", "starting_structure": "a calculated one from the Materials Project"}, "ground_state": {"method": "r²SCAN", "program": "our DFT code", "energy_above_hull_meV_per_atom": 0, "magnetic_order": "antiferromagnetic"}, "notes_on_the_results": {"notes": ["At Ni and C, a coarser mesh of k-points may change the gradient by up to a quarter, or by 0.04 × 10²¹ V/m² where it is small."]}, "run_times": {"this_property": ["Our DFT code, r²SCAN single point with electric field gradients, 2 runs (16 atoms, spin-polarised): 82 s (504 k-points) and 2.0 min (972 k-points) on 16 vCPUs (AMD EPYC)."]}}